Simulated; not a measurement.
{"material": "amorphous Al₆₈Mg₂₃Si₉ oxide", "nominal_atomic_percent": {"Al": 27.98, "Mg": 9.47, "O": 58.85, "Si": 3.7}, "how_its_cells_were_made": "The learned potential PET-MAD-S 1.6 cooled 6 melts of about 100 atoms (starting temperature 3100 to 3400 K) at 68 to 76 K/ps, with its pressure corrected to DFT's, to 45% of their starting temperature, and then to 300 K in a few ps. VASP, in r²SCAN+rVV10 without spin, then relaxed each glass's atoms and volume at 0 K. Springs kept the hot anions from pairing. So fast a quench leaves more disorder than a real glass has, and the composition may really crystallise or unmix.", "cell": "Number 4 of 6. One cell's values scatter about the glass's.", "atoms_in_the_cell": {"Al": 28, "Mg": 10, "O": 60, "Si": 4}, "structure": {"method": "A learned potential's quench, last relaxed in r²SCAN+rVV10 by our DFT code.", "cubic_cell_side_angstrom": 10.504, "positions_angstrom": {"Al": [[3.51, 9.14, 3.83], [5.1, 10.16, 6.3], [5.18, 2.24, 7.03], [0.45, 7.86, 2.94], [9.16, 6.0, 1.27], [10.34, 2.81, 5.19], [2.7, 7.37, 6.78], [6.63, 8.38, 4.46], [3.85, 4.19, 3.02], [5.73, 7.46, 7.67], [2.19, 6.3, 4.59], [6.67, 9.29, 10.0], [5.6, 1.93, 10.23], [4.6, 5.06, 8.02], [0.45, 9.29, 8.12], [5.58, 7.42, 1.95], [9.17, 0.53, 10.05], [3.09, 8.73, 1.15], [3.34, 1.35, 1.99], [7.85, 2.74, 8.76], [8.55, 7.24, 8.94], [1.47, 0.78, 0.0], [7.0, 5.22, 3.44], [7.99, 6.24, 6.03], [3.58, 5.69, 0.54], [3.34, 2.92, 9.69], [7.47, 3.13, 5.79], [8.6, 9.22, 1.93]], "Mg": [[0.13, 3.58, 10.09], [1.18, 6.86, 9.5], [9.11, 2.05, 2.26], [2.34, 4.08, 6.17], [6.61, 5.17, 10.34], [0.81, 0.06, 3.1], [8.18, 0.35, 6.73], [0.92, 4.51, 2.51], [5.89, 10.36, 1.89], [3.2, 9.72, 8.55]], "O": [[9.56, 2.03, 0.37], [9.77, 9.44, 6.78], [1.78, 5.99, 6.26], [6.11, 0.36, 10.48], [1.72, 2.37, 9.71], [4.14, 6.6, 7.35], [0.78, 5.14, 8.65], [2.83, 4.57, 1.69], [6.81, 3.2, 7.4], [6.99, 8.94, 2.66], [5.97, 2.49, 5.1], [4.72, 9.03, 7.58], [5.25, 5.86, 1.1], [2.79, 10.06, 10.4], [2.72, 7.17, 0.22], [3.97, 7.86, 2.58], [6.09, 5.83, 8.53], [0.08, 5.1, 0.86], [8.85, 6.0, 7.57], [4.12, 3.75, 6.96], [5.52, 8.48, 0.53], [2.99, 4.76, 4.37], [0.03, 9.02, 4.24], [5.13, 9.37, 4.73], [6.58, 1.6, 2.61], [6.32, 6.8, 3.52], [7.6, 4.77, 5.1], [6.8, 3.19, 10.11], [6.61, 7.33, 6.09], [8.18, 6.34, 10.38], [3.99, 2.37, 3.32], [3.99, 10.29, 2.35], [4.58, 2.02, 8.77], [3.88, 1.02, 6.29], [2.86, 7.9, 5.04], [1.75, 0.0, 7.26], [8.3, 9.59, 0.22], [8.31, 1.04, 8.62], [10.11, 7.95, 9.03], [6.28, 0.72, 6.88], [1.66, 8.92, 2.26], [0.25, 10.45, 9.53], [7.13, 8.3, 8.6], [9.49, 7.65, 1.97], [1.64, 1.26, 1.72], [9.14, 7.17, 5.17], [9.29, 3.68, 8.6], [1.48, 2.21, 5.74], [2.34, 0.01, 4.51], [9.46, 0.13, 2.43], [7.94, 9.48, 5.11], [1.94, 8.2, 8.11], [0.99, 6.29, 3.37], [8.15, 4.95, 2.22], [10.36, 4.23, 6.23], [8.82, 2.03, 5.65], [3.72, 4.65, 9.56], [5.64, 4.1, 3.15], [4.15, 2.29, 0.7], [10.4, 3.04, 3.47]], "Si": [[9.39, 8.75, 5.34], [5.65, 2.47, 3.54], [10.04, 4.81, 7.7], [2.28, 0.79, 5.94]]}}, "density": {"method": "The volume that VASP's r²SCAN+rVV10 gave after the learned potential's quench.", "known_error": "It was 4% from the measured density (root mean square) in 45 oxide glasses and dense films.", "g_per_cm3": 2.97}, "thermal_conductivity": {"method": "Calculated by the harmonic theory of Allen and Feldman, in r²SCAN+rVV10 without spin, by our plane-wave PAW DFT code. That relaxed the cell's atoms again at its volume, to 0.003 eV/Å, and found its force constants by perturbation theory, at 500 eV and Γ. They were interpolated to 4×4×4 wavevectors, with the long-ranged forces of the Born charges. A mode's diffusivity sums its couplings to the others by the heat flux, and we gave that sum's delta function a Gaussian's standard deviation of 1.4 meV, which is four spacings of the lower half of the modes. The modes have Bose–Einstein statistics, and the structure is frozen at every temperature. Anharmonicity, the long free paths of sound waves, any electrons' heat and a film's interfaces are left out.", "known_error": "It usually reads low, and it failed its check on films. For about 55 bulk oxide glasses at room temperature, it gave a median 0.8 of the measured value, and 0.65 to 1.1 for eight in ten. About a quarter of those were measured as diffusivities, which we multiplied by our own heat capacities. For 19 oxide and nitride films the median was 0.8 too, but that range was 0.5 to 1.6, and it predicted the changes between one laboratory's films no better than assuming none. In–Zn and In–Ga–Zn oxides read 0.45 to 0.75, and no oxide of Hf or Zr could be checked. Other temperatures are nearly unchecked, and the cold values can be much lower still, as Si₃N₄'s was at 100 K.", "at_300_k_w_per_m_k": 1.4, "along_x_y_and_z_at_300_k_w_per_m_k": [1.41, 1.37, 1.42], "by_temperature_w_per_m_k": {"100 K": 0.586, "150 K": 0.9, "200 K": 1.13, "250 K": 1.29, "300 K": 1.4, "400 K": 1.54, "500 K": 1.62, "600 K": 1.67}}, "dielectric_response": {"method": "Perturbation theory in r²SCAN+rVV10 by our DFT code, on a shifted 2×2×2 mesh, with the ions' part from the harmonic modes at Γ. One soft mode can dominate that part in a cell.", "known_error": "These weren't themselves checked against measurements. In 356 oxide cells both constants were a median 2% above those of a method in VASP, whose static constant erred by about 25% against measured oxides. That one was 1.6 to 1.8 times too high for five of nine films with much La or Zr, and only 0.4 to 0.6 of the four highest measured constants, those of Nb₂O₅, SrTa₂O₆, LaLuO₃ and a bismuth borate.", "electronic_dielectric_constant": 2.72, "static_dielectric_constant": 8.02, "mean_born_charges_e": {"Al": 2.67, "Mg": 2.02, "O": -1.79, "Si": 3.04}}, "run_times": ["r²SCAN+rVV10 relaxation, perturbation theory with a field and Allen–Feldman sums in our DFT code (102 atoms): 365 s on 16 vCPUs (AMD EPYC)."]}